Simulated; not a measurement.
{"formula": "La2CuZn", "space_group": "P4/mmm", "property": "relaxed structure and formation energy", "method": {"name": "r²SCAN", "program": "dft", "known_error": "On alloys and other crystals with few anions or none in our tests, it missed measured formation enthalpies by 0.05 eV per atom and volumes by 1.5% on average. Its competing phases and elements may have used any of our builds. Put on one zero, their energies agreed within 0.13 meV per atom in nine of ten, but about one magnetic run in fifty ended in another state."}, "notes": ["A learned potential took the relaxation's first steps, and DFT finished it. No distortion of lower symmetry was looked for, except any that an order of spins or orbitals brings, so the crystal may be unstable against one.", "The hull is built from a list of measured and predicted phases of these elements, in the same method. Most of those were relaxed by a learned potential and then loosely by DFT, which in a few left the potential's cell as it was.", "In our tests the cohesive energies of 22 transition metals missed by 0.4 eV per atom on average, and a compound carries its elements' errors in proportion.", "The states at the Fermi level are averaged over about 0.1 eV.", "The formation energy is relative to double hcp La, fcc Cu and hcp Zn."], "caution": "Some of these results are doubtful; see the notes after them.", "values": {"formation_energy_eV_per_atom": -0.214, "energy_above_hull_meV_per_atom": 32, "cohesive_energy_eV_per_atom": 3.52, "band_gap_eV": 0.0, "states_at_fermi_level_per_eV_per_atom": 1.05, "unenhanced_sommerfeld_coefficient_mJ_per_K2_per_mol_of_atoms": 2.47, "density_g_per_cm3": 6.65, "volume_Å3_per_atom": 25.38, "magnetic_order": "none", "dimensions_of_bonding": 3, "is_polar": false, "nearest_neighbours_Å": {"La–Cu": 3.17, "La–Zn": 3.25}, "neighbours": {"La": "4 Cu at 3.17 Å, 4 Zn at 3.25 Å and 6 La (1 at 3.56, 4 at 3.71 and 1 at 3.83 Å)", "Cu": "8 La at 3.17 Å [cube]", "Zn": "8 La at 3.25 Å"}, "shortest_distances_of_other_pairs_Å": {"Cu–Zn": 3.69, "Cu–Cu": 3.71, "Zn–Zn": 3.71}, "lowest_mixture_of_other_formulas": [{"formula": "LaCu2", "space_group": "P6/mmm", "share_of_atoms": 0.375, "formation_energy_eV_per_atom": -0.195, "structure_is_from": "the Materials Project"}, {"formula": "La2Zn", "space_group": "I4/mmm", "share_of_atoms": 0.375, "formation_energy_eV_per_atom": -0.242, "structure_is_by_analogy": true}, {"formula": "LaZn", "space_group": "Pm-3m", "share_of_atoms": 0.25, "formation_energy_eV_per_atom": -0.329, "structure_is_from": "the Materials Project"}], "energy_above_that_mixture_meV_per_atom": 32}, "structure": {"cell": {"a": 3.707, "c": 7.389}, "sites": [["La", "2g", 0, 0, 0.2408], ["Cu", "1c", 0.5, 0.5, 0], ["Zn", "1d", 0.5, 0.5, 0.5]], "relaxed_in": "r²SCAN", "before_relaxation": {"source": "a calculated one from the Alexandria database", "space_group": "P4/mmm", "cell": {"a": 3.721, "c": 7.392}, "sites": [["La", "2g", 0, 0, 0.2418], ["Cu", "1c", 0.5, 0.5, 0], ["Zn", "1d", 0.5, 0.5, 0.5]]}}, "notes_on_the_results": {"notes": ["Learned potentials relaxed some other structures of this formula and put them higher, and DFT didn't calculate them, so one may still be lower. The nearest is in space group Fm-3m, and is estimated to lie about 10 meV per atom higher.", "The relaxed crystal is itself among the listed phases, one built by analogy with a form of Tb₂CuZn.", "No lower state came from starting with parallel or opposed spins. The relaxation ended with a net 0.11 μB in its cell of 4 atoms, which counts as only a trace, so the final run had no spin."]}, "run_times": {"relaxation_and_ground_state": ["The learned potential PET-MAD, first guess at the structure, which DFT may not use (4 atoms): 9 s on 4 vCPUs (Intel Xeon).", "r²SCAN single point, 16 runs: from 5 s (4 atoms, 294 k-points, light settings) to 40 s (8 atoms, 147 k-points, spin-polarised, light settings) on 4 vCPUs (AMD EPYC), summing to 4.2 min.", "r²SCAN relaxation, 2 runs (4 atoms, 384 k-points, spin-polarised, 4 steps): 25 to 27 s each on 4 vCPUs (AMD EPYC).", "r²SCAN relaxation (4 atoms, 2,028 k-points, 4 steps): 15 s on 16 vCPUs (AMD EPYC).", "r²SCAN single point with band energies (4 atoms, 432 k-points, bands at 205 k-points): 13 s on 4 vCPUs (AMD EPYC).", "Together these used 26 vCPU-minutes."]}}